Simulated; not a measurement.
{"formula": "Tl2AuInBr6", "space_group": "P1", "property": "Mössbauer parameters", "of": {"nucleus": "197Au"}, "method": {"name": "r²SCAN+rVV10", "program": "dft", "known_error": "Those of linear gold(I) were 11 to 38% too small, and those of square-planar gold(III) up to 1.9 mm/s off, most of all where the measured one is near zero."}, "notes": ["Spin–orbit coupling is left out, which can move the gradients at and beside Tl, Au and In. In our tests it moved some heavy elements' by next to nothing, and Bi's in Bi₂Se₃ by over half.", "The remaining notes are on the crystal's structure and ground state.", "In our tests on compounds of Rh, Ir, Pd, Pt or Au with oxygen or a halogen, the gap in r²SCAN+rVV10 was typically 30 to 50% narrower than HSE06's, which may itself be too wide."], "values": {"sites": {"Au": {"isomer_shift_mm_per_s": null, "quadrupole_splitting_mm_per_s": -3.57, "Vzz_1e21_V_per_m2": -33.3, "asymmetry": 0.28, "Vzz_axis": "towards a neighbouring Br"}}}, "structure": {"cell": {"a": 7.535, "b": 7.428, "c": 7.564, "alpha": 59.45, "beta": 60.27, "gamma": 84.68}, "sites": [["Tl", "1a", 0, 0, 0], ["Tl", "1a", 0.3957, 0.481, 0.0914], ["Au", "1a", 0.2041, 0.728, 0.7704], ["In", "1a", 0.7211, 0.2336, 0.5382], ["Br", "1a", 0.0412, 0.0502, 0.4176], ["Br", "1a", 0.3966, 0.413, 0.5723], ["Br", "1a", 0.5458, 0.9666, 0.4709], ["Br", "1a", 0.5359, -0.0435, 0.998], ["Br", "1a", 0.8709, 0.4773, 0.0318], ["Br", "1a", 0.9387, 0.5314, 0.4817]], "relaxed_in": "r²SCAN+rVV10", "starting_structure": "a calculated one from the Alexandria database"}, "ground_state": {"method": "r²SCAN+rVV10", "program": "dft", "energy_above_hull_meV_per_atom": 36, "magnetic_order": "none"}, "notes_on_the_results": {"notes": ["The parameters are for atoms at rest. Velocities are for the γ ray of 77.3 keV. The splitting has the sign of eQVzz, for the ground level's tabulated quadrupole moment Q of +547 mb (Stone, IAEA, INDC(NDS)-0833, 2021).", "At Au the isomer shift comes out as +0.03 mm/s.", "By Löwdin's projections in the DFT code, Au's d orbitals hold 9.69 electrons, and dxy + dx²−y² − (dxz + dyz)/2 − dz² is +0.19, with z along the axis of Vzz. These counts move charge from anions to cations, so they compare only between sites with like neighbours, and to about 0.03 electron. A positive imbalance makes Vzz more positive, but uneven p orbitals, which aren't counted, often outweigh it.", "The isomer shift is against a source in Pt, from the density at the nucleus by a straight line that is fitted to the measured shifts of 12 sites. It misses those by nearly a fifth of their range, so the shift isn't given as a value."]}, "run_times": {"this_property": ["r²SCAN+rVV10 single point with electric field gradients (10 atoms, 5×5×5 k-mesh): 76 s on 4 vCPUs (Intel Xeon).", "r²SCAN+rVV10 single point (10 atoms, 5×5×5 k-mesh): 29 s on 16 vCPUs (Intel Xeon).", "Together these used 13 vCPU-minutes."]}}